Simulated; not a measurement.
{"formula": "Ho(SO4)(OH)", "space_group": "P2_1/c", "property": "orbital make-up of the electronic states", "method": {"name": "r²SCAN, with Löwdin's projections of the states", "program": "our DFT code", "known_error": "In our tests on 61 crystals, our DFT code and VASP agreed within 0.05 eV on a centre and 1 point on a share nine times in ten, but another choice of orbitals often changes a share by 10 to 60% of itself, and typically moves a centre by 0.1 eV, or by 0.3 for an early metal's d and 0.7 for a metal's p."}, "notes": ["Our DFT code projects the states on free atoms' orbitals, made orthogonal by Löwdin's method, and our own script averages over energy, so counts and shares are approximate.", "A shell's centre is the mean energy of the middle 80% of its filled states, over all its element's atoms, and its marks are the means around their 10% and 90% points. Its count includes its share of the bonds, so a formally empty shell has one too.", "What a shell has below the lowest energy that is counted, as in the 2s bands of N, O and F, is left out, so its count can be short.", "Energies are from the valence-band top, and states are counted down to −12 eV. A shell may have gaps between its marks, so its centre is a mean and needn't be a level. Weight in a distant band can pull a mark far out, and the centre too.", "The shares of the highest filled and the lowest empty state are means over any states that are degenerate with them. Those within 0.3 eV can differ, since a flatter band nearby can outweigh that state.", "The rest of the states lies in shells that aren't named, such as most elements' outer s, or in no orbital, as between the atoms. At the lowest empty state it is so large that the named shells are a poor description. Most metals' empty p shells aren't projected on, so their neighbours' counts and shares take in part of that weight.", "The d shell of Ho is wide enough to take in part of the neighbours' states, so its weight in the filled states can be too high.", "The remaining notes are on the crystal's structure and ground state.", "Ho is calculated as trivalent, with its 4f electrons held in the core, so their moment and levels are left out. Its PAW file is pslibrary's, regenerated with an added f projector that was set by agreement with VASP.", "The gap in r²SCAN is usually too narrow, but the 4f levels that are left out, above all Pr's and Tb's, can really lie inside a wide gap, and make the real one narrower still."], "structure": {"cell": {"a": 7.923, "b": 10.897, "c": 10.915, "beta": 132.4}, "sites": [["Ho", "4e", 0.2123, 0.4378, 0.3723], ["Ho", "4e", 0.2777, 0.5745, 0.0899], ["H", "4e", 0.0441, 0.1193, 0.38], ["H", "4e", 0.4487, 0.5869, 0.6423], ["S", "4e", 0.1341, 0.17, 0.1351], ["S", "4e", 0.4104, 0.6916, 0.8667], ["O", "4e", 0.0302, 0.5446, 0.1301], ["O", "4e", 0.0491, 0.5941, 0.4018], ["O", "4e", 0.0982, 0.2003, 0.6583], ["O", "4e", 0.124, 0.1708, 0.9956], ["O", "4e", 0.2314, 0.6276, 0.8518], ["O", "4e", 0.3176, 0.74, 0.7051], ["O", "4e", 0.3561, 0.1237, 0.2842], ["O", "4e", 0.4053, 0.1049, 0.5727], ["O", "4e", 0.4855, 0.0117, 0.8573], ["O", "4e", 0.4971, 0.7057, 0.4831]], "relaxed_in": "r²SCAN", "starting_structure": "a measured one from the Crystallography Open Database"}, "values": {"filled_shells": {"Ho 5d": {"electrons_per_atom": 1.2, "centre_eV": -3.69, "lower_mark_eV": -7.5, "upper_mark_eV": -1.1}, "H 1s": {"electrons_per_atom": 0.3, "centre_eV": -5.15, "lower_mark_eV": -6.4, "upper_mark_eV": -3.7}, "S 3p": {"electrons_per_atom": 1.2, "centre_eV": -6.23, "lower_mark_eV": -6.8, "upper_mark_eV": -3.7}, "O 2p": {"electrons_per_atom": 4.9, "centre_eV": -2.75, "lower_mark_eV": -6.6, "upper_mark_eV": -0.4}}, "shares_within_0.3_eV_of_the_valence_band_top_percent": {"O 2p": 98, "Ho 5d": 1, "the rest": 1}, "shares_within_0.3_eV_of_the_conduction_band_bottom_percent": {"Ho 5d": 76, "O 2p": 5, "S 3p": 5, "H 1s": 3, "the rest": 11}, "shares_of_the_highest_filled_state_percent": {"O 2p": 98, "Ho 5d": 1, "the rest": 1}, "shares_of_the_lowest_empty_state_percent": {"Ho 5d": 45, "H 1s": 5, "O 2p": 4, "S 3p": 3, "the rest": 43}}, "ground_state": {"method": "r²SCAN", "program": "our DFT code", "energy_above_hull_meV_per_atom": 0, "magnetic_order_without_4f_moments": "none"}, "run_times": {"this_property": ["Our DFT code, r²SCAN single point with density of states (64 atoms, 36 k-points, 245-point k-mesh for the density of states): 2.1 min on 16 vCPUs (AMD EPYC)."]}}